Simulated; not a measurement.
{"material": "amorphous B₀.₅Ti₀.₅O₁.₀₇N₀.₄₆ on 4H-SiC", "family": "amorphous insulators on GaN and silicon carbide", "design": {"channel": "4H-SiC", "host": "B", "guest": "Ti", "share": 0.5, "nitrogen": 0.3}, "what": "one cell of amorphous B₀.₅Ti₀.₅O₁.₀₇N₀.₄₆", "formula": "Ti24B24N22O51", "method": "Quenched from the melt with the learned potential PET-MAD, which also gave the vibrations, and relaxed with its cell in r²SCAN (our DFT code). The gap with vibrations is from one snapshot, so its difference from the gap at rest is noisy. A gap is at Γ. It passes over one filled level for every 20 anions, and up to as many empty ones that are spread over fewer than ten atoms. The optical permittivity is from r²SCAN in VASP.", "check_against_measurements": {"summary": "Barriers for holes were compared with 18 photoemission values from three groups, mostly of simple oxides on GaN. A change of insulator within one group's values was 0.63 eV off, against 1.03 eV for predicting no change, but among the metal oxides alone it was hardly better than predicting no change. Barriers for electrons failed the same check (1.6 eV off, no better than no change), and oxynitrides, the interface's own dipole and the other properties are unchecked.", "properties": {"barrier for holes": {"bar": "missed, with an error in a change of 0.63 eV, where 0.5 was allowed and predicting no change gives 1.03", "least_change_taken_as_resolved": "0.65 eV"}}, "failed": {"barrier for electrons": "an error in a change of 1.63 eV, against a bar of 0.50 and 1.60 for predicting no change"}}, "known_limit": "Against 12 measured cases on GaN and SiC, ten of this method's conduction edges were within about 0.8 eV, as often high as low. MgO's was about 3 eV too low, and that of an oxide of Al and Ti 1.5 eV too high. So a change in the barrier for electrons between insulators was no better than predicting none.", "caveats": ["By our own rule, a cell is partly crystallised if its cations' strongest Bragg peak is over half a perfect crystal's. Glassy ones have 0.15 to 0.4 of it, and some lie between.", "The hybrid's gaps of these glasses can miss those of real films by about 2 eV either way. Silica's is 9.9 eV against a measured 8.9 (Afanas'ev and Stesmans, 2000), and MgO's barriers on GaN are 2.3 eV for holes and 0.1 for electrons, against a measured 1.2 and 2.8 (Supardan and colleagues, 2019)."], "quench_ps": 14.4, "partly_crystallised": false, "density_g_cm3": 2.686, "optical_permittivity_zz": 4.236, "gap_ev": {"r2scan": 2.574, "hse06": 3.588, "dielectric_dependent_pbe0": 4.227, "dielectric_dependent_pbe0_with_vibrations": 3.929}, "cations": {"B": {"anions_around": 2.958, "median_bond_angstrom": 1.404}, "Ti": {"anions_around": 5.125, "median_bond_angstrom": 1.925}}, "largest_force_left_ev_angstrom": 0.042, "structure_from_learned_potential": {"lattice_angstrom": [[11.675, 0.0, 0.0], [0.0, 11.675, 0.0], [0.0, 0.0, 11.675]], "sites_fractional": [["O", 0.7679, 0.8777, 0.1413], ["O", 0.4538, 0.4777, 0.5104], ["O", 0.4384, 0.6144, 0.6529], ["O", 0.8515, 0.947, 0.9339], ["B", 0.6713, 0.321, 0.3683], ["O", 0.3475, 0.9088, 0.9071], ["B", 0.5056, 0.5267, 0.6021], ["O", 0.8949, 0.2468, 0.8601], ["B", 0.1547, 0.3716, 0.5016], ["N", 0.5712, 0.8635, 0.0099], ["O", 0.1612, 0.0412, 0.1258], ["O", 0.0889, 0.8848, 0.3239], ["Ti", 0.9707, 0.839, 0.9856], ["N", 0.0803, 0.7194, 0.9532], ["B", 0.6064, 0.8024, 0.7498], ["O", 0.6079, 0.5014, 0.6447], ["B", 0.1473, 0.5624, 0.6216], ["B", 0.0584, 0.8808, 0.6722], ["B", 0.445, 0.5555, 0.0084], ["B", 0.9001, 0.213, 0.9711], ["Ti", 0.6527, 0.6453, 0.3646], ["O", 0.8976, 0.5006, 0.5985], ["Ti", 0.7663, 0.2787, 0.7783], ["Ti", 0.8372, 0.5677, 0.903], ["O", 0.1891, 0.1157, 0.8352], ["B", 0.4461, 0.6482, 0.3067], ["Ti", 0.7353, 0.8487, 0.9378], ["O", 0.968, 0.0807, 0.4321], ["B", 0.466, 0.4553, 0.398], ["O", 0.0854, 0.2875, 0.5446], ["O", 0.5698, 0.8064, 0.6379], ["Ti", 0.2499, 0.3926, 0.075], ["O", 0.5646, 0.0304, 0.8075], ["N", 0.3985, 0.1364, 0.827], ["O", 0.4487, 0.3459, 0.3616], ["O", 0.9967, 0.1581, 0.0072], ["Ti", 0.9435, 0.9288, 0.4509], ["B", 0.7245, 0.5512, 0.13], ["N", 0.6538, 0.2211, 0.4329], ["N", 0.715, 0.8492, 0.7789], ["O", 0.8326, 0.9255, 0.5619], ["O", 0.2931, 0.0346, 0.6792], ["Ti", 0.1098, 0.5755, 0.8775], ["Ti", 0.821, 0.9571, 0.7118], ["N", 0.4429, 0.6797, 0.0214], ["O", 0.3772, 0.694, 0.2246], ["O", 0.8381, 0.7283, 0.9622], ["N", 0.1745, 0.8492, 0.7163], ["O", 0.6348, 0.0223, 0.5071], ["N", 0.4918, 0.7085, 0.4055], ["N", 0.2456, 0.7537, 0.0718], ["B", 0.2263, 0.7684, 0.6277], ["Ti", 0.4689, 0.0264, 0.9392], ["N", 0.0295, 0.8007, 0.1367], ["O", 0.7006, 0.0924, 0.234], ["O", 0.7091, 0.4216, 0.4165], ["N", 0.8957, 0.8487, 0.3066], ["O", 0.3955, 0.485, 0.0923], ["N", 0.3201, 0.84, 0.587], ["Ti", 0.3268, 0.2279, 0.3353], ["Ti", 0.7455, 0.4727, 0.5621], ["B", 0.2691, 0.925, 0.6626], ["Ti", 0.4911, 0.3822, 0.1964], ["N", 0.0661, 0.5636, 0.7153], ["Ti", 0.07, 0.2012, 0.4108], ["O", 0.2712, 0.6697, 0.8349], ["B", 0.2913, 0.1, 0.7826], ["O", 0.9721, 0.9126, 0.7418], ["O", 0.6983, 0.7825, 0.3066], ["N", 0.6029, 0.0871, 0.0387], ["O", 0.2356, 0.2374, 0.0245], ["N", 0.4956, 0.5312, 0.3027], ["N", 0.4842, 0.504, 0.9019], ["O", 0.5713, 0.3332, 0.0613], ["Ti", 0.6033, 0.0829, 0.3694], ["O", 0.1016, 0.934, 0.9398], ["B", 0.5181, 0.7654, 0.9595], ["B", 0.3523, 0.7136, 0.1118], ["B", 0.9432, 0.5606, 0.6881], ["Ti", 0.6771, 0.2028, 0.1168], ["O", 0.8124, 0.2331, 0.0472], ["N", 0.4387, 0.1065, 0.3531], ["O", 0.7575, 0.4379, 0.8321], ["B", 0.7882, 0.8332, 0.2507], ["Ti", 0.4228, 0.6285, 0.8173], ["N", 0.2027, 0.3496, 0.3861], ["B", 0.1225, 0.3617, 0.2899], ["O", 0.0211, 0.3028, 0.2977], ["O", 0.1793, 0.4715, 0.5569], ["B", 0.4999, 0.1159, 0.7584], ["O", 0.1516, 0.4175, 0.1891], ["O", 0.7225, 0.6254, 0.494], ["O", 0.6347, 0.2706, 0.8554], ["B", 0.004, 0.8416, 0.2514], ["Ti", 0.4548, 0.754, 0.5524], ["O", 0.2039, 0.6623, 0.5903], ["B", 0.1246, 0.7505, 0.0744], ["O", 0.5325, 0.9479, 0.2641], ["N", 0.2006, 0.1223, 0.3544], ["Ti", 0.2233, 0.8222, 0.9007], ["O", 0.8694, 0.6199, 0.7584], ["O", 0.3787, 0.0949, 0.0597], ["Ti", 0.1311, 0.0933, 0.9796], ["O", 0.7364, 0.5743, 0.2344], ["Ti", 0.6209, 0.4134, 0.9275], ["O", 0.642, 0.3231, 0.2509], ["O", 0.0508, 0.8735, 0.5558], ["O", 0.2034, 0.4704, 0.9516], ["B", 0.4278, 0.997, 0.2967], ["N", 0.71, 0.5286, 0.0207], ["Ti", 0.192, 0.9911, 0.2651], ["B", 0.331, 0.1944, 0.0842], ["O", 0.5303, 0.1729, 0.6608], ["O", 0.7435, 0.3162, 0.6248], ["O", 0.773, 0.1126, 0.7047], ["Ti", 0.6278, 0.9629, 0.1373], ["O", 0.9737, 0.5139, 0.9382], ["N", 0.362, 0.2761, 0.1757], ["N", 0.5358, 0.743, 0.8372], ["O", 0.3342, 0.933, 0.2754], ["Ti", 0.6645, 0.1579, 0.5838]]}, "structure_after_r2scan": {"lattice_angstrom": [[11.898, 0.052, 0.061], [0.052, 11.429, 0.17], [0.061, 0.17, 11.515]], "sites_fractional": [["O", 0.7728, 0.8843, 0.1286], ["O", 0.4666, 0.4697, 0.5136], ["O", 0.4468, 0.6147, 0.6485], ["O", 0.8521, 0.951, 0.9178], ["B", 0.6742, 0.317, 0.3673], ["O", 0.3501, 0.9064, 0.9083], ["B", 0.5162, 0.5263, 0.6005], ["O", 0.897, 0.2386, 0.8639], ["B", 0.1582, 0.3694, 0.5066], ["N", 0.5729, 0.8594, 0.0134], ["O", 0.1674, 0.0298, 0.1258], ["O", 0.0838, 0.8731, 0.3226], ["Ti", 0.9743, 0.8422, 0.9715], ["N", 0.0809, 0.7164, 0.9494], ["B", 0.6066, 0.8037, 0.7492], ["O", 0.6179, 0.5044, 0.6426], ["B", 0.1498, 0.5681, 0.6179], ["B", 0.0603, 0.8731, 0.6738], ["B", 0.4428, 0.5554, 0.0076], ["B", 0.8995, 0.2046, 0.9779], ["Ti", 0.6491, 0.6629, 0.3561], ["O", 0.8999, 0.5061, 0.59], ["Ti", 0.7711, 0.2761, 0.7809], ["Ti", 0.8371, 0.5679, 0.896], ["O", 0.1891, 0.1282, 0.8367], ["B", 0.4447, 0.6479, 0.3056], ["Ti", 0.7378, 0.8509, 0.9456], ["O", 0.9689, 0.0804, 0.4271], ["B", 0.4707, 0.4526, 0.3991], ["O", 0.0943, 0.2801, 0.5519], ["O", 0.5751, 0.8081, 0.6341], ["Ti", 0.2499, 0.3943, 0.0739], ["O", 0.5597, 0.032, 0.8096], ["N", 0.3959, 0.1405, 0.827], ["O", 0.4468, 0.343, 0.3631], ["O", 0.9956, 0.1522, 0.019], ["Ti", 0.9441, 0.9258, 0.4505], ["B", 0.718, 0.5615, 0.1215], ["N", 0.6519, 0.216, 0.4358], ["N", 0.7122, 0.8491, 0.7827], ["O", 0.8373, 0.9227, 0.5646], ["O", 0.2902, 0.0446, 0.6791], ["Ti", 0.1038, 0.5725, 0.8725], ["Ti", 0.8251, 0.9494, 0.7197], ["N", 0.4386, 0.6804, 0.0215], ["O", 0.371, 0.6927, 0.2261], ["O", 0.8413, 0.7277, 0.9607], ["N", 0.1778, 0.8519, 0.7135], ["O", 0.6276, 0.0162, 0.5192], ["N", 0.4919, 0.7113, 0.4015], ["N", 0.2411, 0.751, 0.0696], ["B", 0.2341, 0.7721, 0.6273], ["Ti", 0.4673, 0.0237, 0.9428], ["N", 0.0268, 0.8011, 0.1293], ["O", 0.6934, 0.0834, 0.2414], ["O", 0.7227, 0.4142, 0.4104], ["N", 0.8939, 0.8507, 0.3009], ["O", 0.3918, 0.4822, 0.0924], ["N", 0.328, 0.8463, 0.5917], ["Ti", 0.3242, 0.2267, 0.3416], ["Ti", 0.7516, 0.4705, 0.5554], ["B", 0.2706, 0.9323, 0.6631], ["Ti", 0.4882, 0.3802, 0.1965], ["N", 0.0636, 0.5754, 0.7066], ["Ti", 0.0704, 0.2025, 0.4129], ["O", 0.2747, 0.671, 0.8313], ["B", 0.2898, 0.1094, 0.7837], ["O", 0.9731, 0.8874, 0.7485], ["O", 0.692, 0.8108, 0.2992], ["N", 0.5979, 0.0824, 0.0458], ["O", 0.2328, 0.235, 0.033], ["N", 0.4976, 0.5312, 0.301], ["N", 0.4843, 0.5041, 0.9015], ["O", 0.5698, 0.3325, 0.0605], ["Ti", 0.5949, 0.076, 0.3787], ["O", 0.1048, 0.9373, 0.9347], ["B", 0.5168, 0.7656, 0.9591], ["B", 0.3471, 0.7128, 0.1114], ["B", 0.9438, 0.5675, 0.6792], ["Ti", 0.6742, 0.1977, 0.1206], ["O", 0.8099, 0.2231, 0.0516], ["N", 0.4314, 0.1024, 0.3686], ["O", 0.7615, 0.4364, 0.8293], ["B", 0.7901, 0.8447, 0.2433], ["Ti", 0.4227, 0.6304, 0.8125], ["N", 0.2043, 0.3526, 0.3889], ["B", 0.1261, 0.3709, 0.2932], ["O", 0.024, 0.3166, 0.304], ["O", 0.1792, 0.4721, 0.5586], ["B", 0.4961, 0.1219, 0.7599], ["O", 0.1565, 0.4279, 0.1897], ["O", 0.7195, 0.6285, 0.4811], ["O", 0.6397, 0.2672, 0.857], ["B", 0.0007, 0.8395, 0.2455], ["Ti", 0.4599, 0.7612, 0.5514], ["O", 0.2146, 0.6649, 0.5876], ["B", 0.1214, 0.7466, 0.0709], ["O", 0.5184, 0.9487, 0.2686], ["N", 0.1972, 0.1223, 0.3516], ["Ti", 0.2268, 0.8217, 0.9001], ["O", 0.8687, 0.6253, 0.7504], ["O", 0.376, 0.0891, 0.0631], ["Ti", 0.1312, 0.0946, 0.9824], ["O", 0.7285, 0.5921, 0.225], ["Ti", 0.621, 0.4132, 0.9246], ["O", 0.6391, 0.3196, 0.2508], ["O", 0.0513, 0.8715, 0.5557], ["O", 0.2035, 0.4692, 0.9444], ["B", 0.4181, 0.9936, 0.3108], ["N", 0.7069, 0.5317, 0.0128], ["Ti", 0.1884, 0.983, 0.2716], ["B", 0.3289, 0.1899, 0.0898], ["O", 0.5305, 0.184, 0.6623], ["O", 0.7485, 0.3136, 0.6224], ["O", 0.7737, 0.1067, 0.7087], ["Ti", 0.6222, 0.9539, 0.1465], ["O", 0.9715, 0.5091, 0.9311], ["N", 0.3616, 0.2714, 0.1792], ["N", 0.5335, 0.7454, 0.8359], ["O", 0.3268, 0.926, 0.2994], ["Ti", 0.6635, 0.154, 0.5909]]}, "run_times": ["r²SCAN and HSE06 on the channel's crystal in our DFT code (8 atoms): 8 s on 16 vCPUs (Intel Xeon).", "melt, quench and vibrations of the glass with PET-MAD, 6 runs (121 atoms): 1,497 to 3,290 s each on 4 vCPUs (AMD EPYC, Intel Xeon).", "r²SCAN relaxation of the glass in our DFT code, 6 runs (121 atoms): 333 to 640 s each on 16 vCPUs (AMD EPYC, Intel Xeon).", "levels of the glass in our DFT code, once with HSE06 and twice with dielectric-dependent PBE0, 6 runs (121 atoms): 340 to 1,457 s each on 16 vCPUs (AMD EPYC, Intel Xeon).", "melt and quench of the insulator on the channel with PET-MAD, 10 runs (294 atoms): 616 to 1,744 s each on 16 vCPUs (AMD EPYC, Intel Xeon).", "r²SCAN relaxation of the stack in our DFT code, 10 runs (390 atoms): 265 to 1,107 s each on 16 vCPUs (Intel Xeon)."]}